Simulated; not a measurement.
{"formula": "In2Cr3F8", "space_group": "P-1", "property": "magnetic ground state among collinear orders", "method": {"name": "r²SCAN+U+rVV10 (U = 1 eV on Cr)", "program": "dft", "known_error": "On oxides and halides with a U in our tests, it told rightly whether a magnet has a net moment or is an antiferromagnet in 158 of 184, missed measured ordered moments by 0.3 μB on average, and gave an order to 10 of 11 that really have none. Its competing phases and elements may have used one too. Put on one zero, their energies agreed within 0.13 meV per atom in nine of ten, but about one magnetic run in fifty ended in another state."}, "notes": ["The moments are spins alone, and a site's is that within a sphere whose radius is about 0.4 of its atom's shortest bond.", "A label such as Cr1 counts that element's sites, in the structure's order.", "In our tests on five chlorides and bromides, the gap in r²SCAN with a U was up to 1.5 eV too narrow. We have tested no fluoride, whose gap may be several eV too narrow."], "caution": "Some of these results are doubtful; see the notes after them.", "values": {"magnetic_order": "antiferromagnetic", "kind_of_order_is_decided_in_this_method": true, "net_moment_μB_per_formula_unit": 0.0, "site_moments_μB": {"Cr1": [3.13, -3.13], "Cr2": [2.86, -2.86]}, "list_of_orders": [{"order": "the ground state's order (spins opposed in all of the Cr2–Cr2 pairs at 2.77 Å, all of the Cr1–Cr2 pairs at 3.04 Å, none at 3.35 Å and none of the Cr2–Cr2 pairs at 6.18 Å)", "energy_meV_per_magnetic_atom": -177}, {"order": "spins opposed in all of the Cr2–Cr2 pairs at 2.77 Å, all of the Cr1–Cr2 pairs at 3.04 Å, none at 3.35 Å and all of the Cr2–Cr2 pairs at 6.18 Å", "energy_meV_per_magnetic_atom": -177}, {"order": "spins opposed in all of the Cr2–Cr2 pairs at 2.77 Å, all of the Cr1–Cr2 pairs at 3.04 Å, all at 3.35 Å and all of the Cr2–Cr2 pairs at 6.18 Å", "energy_meV_per_magnetic_atom": -173}, {"order": "parallel spins", "energy_meV_per_magnetic_atom": 0}]}, "structure": {"cell": {"a": 5.44, "b": 5.856, "c": 7.681, "alpha": 66.29, "beta": 84.86, "gamma": 77.6}, "sites": [["In", "2i", 0.0996, 0.678, 0.5995], ["Cr", "1a", 0, 0, 0], ["Cr", "2i", 0.4672, 0.2513, 0.0614], ["F", "2i", 0.203, 0.8902, 0.8048], ["F", "2i", 0.1727, 0.3642, 0.9003], ["F", "2i", 0.3339, 0.8628, 0.1306], ["F", "2i", 0.2896, 0.3027, 0.2722]], "relaxed_in": "r²SCAN+U+rVV10 (U = 1 eV on Cr)", "starting_structure": "a calculated one from the Alexandria database"}, "ground_state": {"method": "r²SCAN+U+rVV10", "program": "dft", "energy_above_hull_meV_per_atom": 148}, "notes_on_the_results": {"notes": ["By their coarse meshes of k-points, the list's energies can be several meV off.", "The crystal's relaxation moved far from the starting structure.", "The lowest calculated mixture of competing phases rests on the fitted energy of Cr, with which that metal's compounds are usually off by 0.1 eV for each of its atoms, and seldom by over 0.3. Alloys and other metal-rich compounds of Cr are left out in r²SCAN+U+rVV10, and one of them might lower the mixture.", "Spins are opposed in all of the Cr2–Cr2 pairs at 2.77 Å and in all of the Cr1–Cr2 pairs at 3.04 Å.", "This is the lowest state found from 31 collinear starts. The list's distances and energies, per Cr, are from rougher runs with fewer k-points, on one structure close to the final one. With the two compared states relaxed and with the full k-points, this state lies 40 meV per Cr below parallel spins. The list leaves out further states, from −172 up.", "The electrons with a U may settle in several states, and this is the lowest that a search found in this cell."]}}